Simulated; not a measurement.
{"formula": "C7H11KO9S", "space_group": "P-1", "property": "effective masses", "method": {"name": "r²SCAN+rVV10 without spin–orbit coupling or phonons, as the bare bands' conductivity masses, averaged over each edge's carriers at 300 K", "program": "The DFT code and BoltzTraP2 26.3.1"}, "notes": ["A carrier's mass is the harmonic mean over directions.", "The distance to the next band is the least at one k-point, among the states within 0.1 eV of the edge.", "A density-of-states mass gives the effective density of states at 300 K, and can lie under the conductivity mass where a band isn't parabolic.", "Values are capped at 50 mₑ. A heavier mass is only rough, and the interpolation's noise can make it far too light.", "Coordinates of k are in the reciprocal axes of the conventional cell.", "The remaining notes are on the crystal's structure and ground state.", "The gap in r²SCAN+rVV10 is typically 20 to 30% too narrow, by our tests."], "caution": "Some of these results are doubtful; see the notes after them.", "values": {"electron_mass_mₑ": 31, "electron_masses_by_direction_mₑ": {"at 2° from a": 12, "at 4° from the normal to the ac plane": "over 50", "normal to the ab plane": "over 50"}, "electron_density_of_states_mass_mₑ": 13, "effective_density_of_conduction_states_at_300_K_per_cm3": 1.2e+21, "conduction_bottom_at": "zone-boundary point k = (0.5, 0, 0.5)", "distance_to_the_next_conduction_band_eV": 0.05, "hole_mass_mₑ": 16, "hole_masses_by_direction_mₑ": {"along b": 5.8, "at 8° from the normal to the bc plane": "over 50", "normal to the ab plane": "over 50"}, "hole_density_of_states_mass_mₑ": 11, "effective_density_of_valence_states_at_300_K_per_cm3": 9.2e+20, "valence_top_at": "zone-boundary point k = (0, 0.5, 0)", "distance_to_the_next_valence_band_eV": 0.07}, "structure": {"cell": {"a": 7.051, "b": 7.157, "c": 11.716, "alpha": 85.54, "beta": 81.96, "gamma": 72.29}, "sites": [["K", "2i", 0.2234, 0.0622, 0.0978], ["H", "2i", 0.1514, 0.8019, 0.6536], ["H", "2i", 0.2154, 0.2413, 0.616], ["H", "2i", 0.1837, 0.7357, 0.9451], ["H", "2i", 0.2203, 0.6167, 0.8346], ["H", "2i", 0.3982, 0.5731, 0.2294], ["H", "2i", 0.3651, 0.1074, 0.7789], ["H", "2i", 0.4204, 0.0985, 0.3465], ["H", "2i", 0.3669, 0.8889, 0.8049], ["H", "2i", 0.3797, 0.3188, 0.9163], ["H", "2i", 0.5083, 0.6296, 0.4122], ["H", "2i", 0.4406, 0.3552, 0.0306], ["C", "2i", 0.0035, 0.7608, 0.4923], ["C", "2i", 0.0571, 0.2693, 0.6113], ["C", "2i", 0.0838, 0.6652, 0.2946], ["C", "2i", 0.1433, 0.1713, 0.4068], ["C", "2i", 0.2098, 0.7258, 0.5005], ["C", "2i", 0.2886, 0.6278, 0.3029], ["C", "2i", 0.3507, 0.6589, 0.4044], ["O", "2i", 0.0105, 0.8064, 0.0871], ["O", "2i", 0.0901, 0.1399, 0.3154], ["O", "2i", 0.143, 0.453, 0.1152], ["O", "2i", 0.2025, 0.3743, 0.8072], ["O", "2i", 0.2322, 0.7363, 0.8632], ["O", "2i", 0.2744, 0.7535, 0.5975], ["O", "2i", 0.3307, 0.1462, 0.4202], ["O", "2i", 0.4522, 0.9729, 0.7754], ["O", "2i", 0.488, 0.2735, 0.9644], ["S", "2i", 0.0064, 0.6336, 0.1627]], "relaxed_in": "r²SCAN+rVV10", "starting_structure": "a measured one from the Crystallography Open Database"}, "ground_state": {"method": "r²SCAN+rVV10", "program": "dft", "energy_above_hull_meV_per_atom": 108, "magnetic_order": "none"}, "notes_on_the_results": {"notes": ["Electrons, whose edge lies at the zone-boundary point k = (0.5, 0, 0.5): 11.6 mₑ at 2° from a, 110 at 4° from the normal to the ac plane and 1700 normal to the ab plane, with a harmonic mean of 31.4. Their density-of-states mass, with all bands and valleys, is 13.3 mₑ. At the edge's own wavevector, the next band lies 0.22 eV higher. Among the states within 0.1 eV of the edge, that vertical distance falls to about 0.05 eV.", "Holes, whose edge lies at the zone-boundary point k = (0, 0.5, 0): 5.77 mₑ along b, 75 at 8° from the normal to the bc plane and 450 normal to the ab plane, with a harmonic mean of 15.9. Their density-of-states mass, with all bands and valleys, is 11.1 mₑ. At the edge's own wavevector, the next band lies 0.29 eV lower. Among the states within 0.1 eV of the edge, that vertical distance falls to about 0.07 eV.", "HSE06 puts the conduction bottom at zone-boundary point k = (0.5, 0, 0), so the electrons' masses may differ from these.", "The remaining notes are on the crystal's structure and ground state.", "Its volume ends 8% smaller than in the measured structure from which it began."], "on_the_method": {"known_error": "We have no test on bands as narrow as its electrons' and holes', whose masses depend strongly on the functional, and whose real carriers often hop as small polarons."}}, "run_times": {"this_property": ["r²SCAN+rVV10 single point with band energies, 6 runs (58 atoms, 18 k-points): from 12 s (bands at 1 k-point) to 67 s (bands at 320 k-points) on 16 vCPUs (AMD EPYC), summing to 3.8 min.", "BoltzTraP2, band interpolation and Boltzmann transport (58 atoms, 4 bands, 194 irreducible k-points): 3 s on 4 vCPUs (Intel Xeon).", "Together these used 60 vCPU-minutes."]}}